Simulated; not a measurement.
{"formula": "PI3", "space_group": "P-31m", "property": "spin–orbit splittings at the band edges", "method": {"name": "r²SCAN with spin–orbit coupling", "program": "dft", "known_error": "In our tests on 11 semiconductors with no atom heavier than tellurium, r²SCAN's split-off energies were typically 5% under the measured ones (in Carrier and Wei, arXiv:cond-mat/0403409), while its gaps are usually too narrow, and its spin splittings have had only one test against measurement (Sakano et al., arXiv:1205.3005)."}, "notes": ["The bands, and so the gap, were made self-consistent with spin–orbit coupling, with no atom moved.", "The crystal has an inversion, which with time reversal keeps every level twofold, so no band's spins are split.", "Coordinates of k are in the reciprocal axes of the conventional cell.", "The remaining notes are on the crystal's structure and ground state.", "The gap of a halide in r²SCAN+rVV10 is typically 25 to 35% too narrow, by our tests.", "With spin–orbit coupling a gap in r²SCAN+rVV10 is usually too narrow, so it needn't be nearer the real one than the gap without."], "values": {"r²SCAN_gap_without_the_coupling_eV": 1.88, "r²SCAN_gap_with_the_coupling_eV": 1.64, "valence_top_at": "near k = (0.1, 0.1, 0.42)", "conduction_bottom_at": "A", "valence_spin_splitting_meV": 0, "valence_spin_splitting_coefficient_α_eV_Å": 0, "conduction_spin_splitting_meV": 0, "conduction_spin_splitting_coefficient_α_eV_Å": 0}, "structure": {"cell": {"a": 6.931, "c": 6.782}, "sites": [["P", "2c", "1/3", "2/3", 0], ["I", "6k", 0.3463, 0, 0.2379]], "relaxed_in": "r²SCAN+rVV10", "starting_structure": "a guess, made by putting other elements into another crystal's structure, and relaxing or resizing it with learned potentials"}, "ground_state": {"method": "r²SCAN+rVV10", "program": "dft", "energy_above_hull_meV_per_atom": 52, "magnetic_order": "none"}, "notes_on_the_results": {"notes": ["Without the coupling, the conduction edge at A has three levels within 38 meV. With it, the second pair of levels there lies 154 meV higher than the first, and the third 286 meV higher. The closest fit to one threefold level has a split-off energy of 218 meV. That doesn't count as a value, since the fit misses one of the levels by 54 meV.", "Without the coupling, the valence edge isn't a threefold level that lies clear of the other bands, so it gets no split-off energy.", "The remaining notes are on the crystal's structure and ground state.", "Another structure of this formula, one built by analogy with a form of AsI₃, in space group R-3, made of separate PI₃ molecules, lies 51 meV per atom below the crystal.", "Another structure of this formula, one from the Materials Project in space group P6_3, made of separate PI₃ molecules, lies 40 meV per atom below the crystal."]}, "run_times": {"this_property": ["r²SCAN single point, 2 runs (8 atoms): 12 s (4×4×4 k-mesh) and 14 s (150 k-points) on 4 vCPUs (Intel Xeon).", "r²SCAN single point with band energies, 5 runs (8 atoms, 4×4×4 k-mesh): from 10 s (bands at 12 k-points) to 19 s (bands at 29 k-points) on 4 vCPUs (Intel Xeon), summing to 72 s.", "r²SCAN+SOC single point with band energies (8 atoms, 4×4×4 k-mesh, with a search for the band edges over many further k-points): 11 s on 16 vCPUs (Intel Xeon).", "Together these used 9.5 vCPU-minutes."]}}